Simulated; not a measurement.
{"formula": "C8H14N4NiO8", "space_group": "C2/c", "property": "electric field gradients and quadrupole couplings", "method": {"name": "r²SCAN+rVV10", "program": "our DFT code", "known_error": "In our tests on 74 crystals, none a known magnet or with a U, 83 quadrupole couplings lay typically 10% from the measured ones, but small ones can be far off, and in four salts with nearly degenerate d orbitals Fe's Mössbauer splittings were mostly 1.6 to 3 times too large."}, "notes": ["The gradients are for atoms at rest. Vzz is the tensor's principal value of largest size. A coupling is the size of eQVzz/h, for the isotope's tabulated quadrupole moment Q (Stone, IAEA, INDC(NDS)-0833, 2021). A site's number counts its element's sites in the structure's order.", "The gradient at Ni is less sure than the known error says. In our repeats of gradients over 0.3 × 10²¹ V/m² that passed our other checks, our DFT code's and VASP's sizes differed by over a quarter at 17 of 48 sites of Ni and 12 of 44 of Ir, against 4% of all others.", "The gradients are those of the magnetic state, whose order, uneven filling of the orbitals or slight distortion can give a site a gradient or an asymmetry that the structure's symmetry forbids. Where it makes a site's atoms differ, the largest is given. An NQR line leaves out the hyperfine field of that order, which would split it.", "Our tests had no ²H, and no ¹⁴N in a molecule. Where water or a CH₃, NH₃ or NH₄ group turns, a measured coupling is an average, and can be far smaller.", "The remaining notes are on the crystal's structure and ground state.", "Without a U, the gap in r²SCAN+rVV10 of a compound with moments on an open d shell can be several times too narrow.", "r²SCAN+rVV10 can choose the wrong magnetic order, or give one to a crystal that really has none."], "caution": "Some of these results are doubtful; see the notes after them.", "structure": {"cell": {"a": 13.268, "b": 6.986, "c": 12.797, "beta": 109.07}, "sites": [["Ni", "4e", 0, 0.036, 0.25], ["C", "8f", 0.1473, 0.0265, 0.9759], ["C", "8f", 0.1607, 0.44, 0.5402], ["C", "8f", 0.1641, 0.4928, 0.939], ["C", "8f", 0.2462, 0.0894, 0.37], ["O", "8f", 0.0482, 0.2378, 0.1593], ["O", "8f", 0.0535, 0.1757, 0.6687], ["O", "8f", 0.0859, 0.4685, 0.8518], ["O", "8f", 0.2466, 0.1689, 0.2803], ["N", "8f", 0.1482, 0.0336, 0.3792], ["N", "8f", 0.2343, 0.0465, 0.0647], ["H", "8f", 0.0076, 0.2883, 0.6645], ["H", "8f", 0.0089, 0.3579, 0.1592], ["H", "8f", 0.0723, 0.0652, 0.9867], ["H", "8f", 0.0843, 0.4, 0.5463], ["H", "8f", 0.1233, 0.2565, 0.2043], ["H", "8f", 0.1271, 0.2243, 0.6999], ["H", "8f", 0.2283, 0.0861, 0.1398]], "relaxed_in": "r²SCAN+rVV10", "starting_structure": "a measured one from the Crystallography Open Database"}, "values": {"sites": {"Ni": {"Vzz_1e21_V_per_m2": -1.02, "asymmetry": 0.18, "isotope": "61Ni", "quadrupole_coupling_size_MHz": 4.01, "highest_NQR_line_MHz": 2.01}, "C1": {"Vzz_1e21_V_per_m2": 3.4, "asymmetry": 0.97}, "C2": {"Vzz_1e21_V_per_m2": 0.43, "asymmetry": 0.84}, "C3": {"Vzz_1e21_V_per_m2": -3.05, "asymmetry": 0.75}, "C4": {"Vzz_1e21_V_per_m2": 2.87, "asymmetry": 0.87}, "O1": {"Vzz_1e21_V_per_m2": -10.7, "asymmetry": 0.93, "isotope": "17O", "quadrupole_coupling_size_MHz": 6.65, "highest_NQR_line_MHz": 1.78}, "O2": {"Vzz_1e21_V_per_m2": -12.8, "asymmetry": 0.72, "isotope": "17O", "quadrupole_coupling_size_MHz": 7.94, "highest_NQR_line_MHz": 2.2}, "O3": {"Vzz_1e21_V_per_m2": -12.6, "asymmetry": 0.88, "isotope": "17O", "quadrupole_coupling_size_MHz": 7.8, "highest_NQR_line_MHz": 2.1}, "O4": {"Vzz_1e21_V_per_m2": 12.0, "asymmetry": 0.96, "isotope": "17O", "quadrupole_coupling_size_MHz": 7.4, "highest_NQR_line_MHz": 1.97}, "N1": {"Vzz_1e21_V_per_m2": -5.1, "asymmetry": 0.6, "Vzz_axis": "at 58° to its shortest bond (to C)", "isotope": "14N", "quadrupole_coupling_size_MHz": 2.52, "highest_NQR_line_MHz": 2.27}, "N2": {"Vzz_1e21_V_per_m2": -4.23, "asymmetry": 0.42, "Vzz_axis": "at 90° to the line to its nearest atom, an H", "isotope": "14N", "quadrupole_coupling_size_MHz": 2.09, "highest_NQR_line_MHz": 1.79}, "H1": {"Vzz_1e21_V_per_m2": 3.24, "asymmetry": 0.12, "isotope": "2H", "quadrupole_coupling_size_MHz": 0.224, "highest_NQR_line_MHz": 0.174}, "H2": {"Vzz_1e21_V_per_m2": 3.13, "asymmetry": 0.09, "isotope": "2H", "quadrupole_coupling_size_MHz": 0.216, "highest_NQR_line_MHz": 0.167}, "H3": {"Vzz_1e21_V_per_m2": 2.71, "asymmetry": 0.06, "isotope": "2H", "quadrupole_coupling_size_MHz": 0.187, "highest_NQR_line_MHz": 0.143}, "H4": {"Vzz_1e21_V_per_m2": 2.94, "asymmetry": 0.11, "isotope": "2H", "quadrupole_coupling_size_MHz": 0.203, "highest_NQR_line_MHz": 0.158}, "H5": {"Vzz_1e21_V_per_m2": 3.28, "asymmetry": 0.07, "isotope": "2H", "quadrupole_coupling_size_MHz": 0.227, "highest_NQR_line_MHz": 0.174}, "H6": {"Vzz_1e21_V_per_m2": 3.16, "asymmetry": 0.12, "isotope": "2H", "quadrupole_coupling_size_MHz": 0.218, "highest_NQR_line_MHz": 0.17}, "H7": {"Vzz_1e21_V_per_m2": 2.85, "asymmetry": 0.15, "isotope": "2H", "quadrupole_coupling_size_MHz": 0.197, "highest_NQR_line_MHz": 0.155}}}, "ground_state": {"method": "r²SCAN+rVV10", "program": "our DFT code", "energy_above_hull_meV_per_atom": 106, "magnetic_order": "ferromagnetic", "kind_of_order_is_decided_in_this_method": false}, "notes_on_the_results": {"notes": ["By Löwdin's projections, N1's p orbital along the axis of Vzz holds 1.54 electrons, and the two across it 1.23 each on average; N2's p orbital along the axis of Vzz holds 1.49 electrons, and the two across it 1.26 each on average. These counts move charge from anions to cations, so they compare only between sites with like neighbours, and to about 0.03 electron. In our tests such counts followed large changes of a gradient, but not always those of about 10%.", "Where the asymmetry is near 1, Vzz's sign and axis say little.", "The remaining notes are on the crystal's structure and ground state.", "Its volume ends 6% smaller than in the measured structure from which it began. The calculation leaves out thermal and zero-point expansion.", "The magnetic order is undecided, since the lowest states are too close to rank with confidence.", "The gap depends on the order: in r²SCAN+rVV10 and on the same k-points, another state, with opposed spins and no net moment, has a gap that is 0.08 eV wider."]}, "run_times": {"this_property": ["Our DFT code, r²SCAN+rVV10 single point with electric field gradients (70 atoms, 72 k-points, spin-polarised): 2.2 min on 16 vCPUs (Intel Xeon).", "Our DFT code, r²SCAN+rVV10 single point (70 atoms, 72 k-points, spin-polarised): 74 s on 16 vCPUs (AMD EPYC).", "Together these used 55 vCPU-minutes."]}}